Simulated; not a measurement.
{"series": "On bare hexagonal La₂O₃(0001), one La atom takes 3 of an anionic ligand", "what_changes": "the ligand", "about": "These values are gathered from the members' own records, and the series may have further members that aren't given here. A pair of members is compared in the methods that have both. The methods disagree on it if two put it in opposite orders, each by more than any stated margin, and it's otherwise too close to tell if one is within that margin. Signs are counted likewise. A percentage is null where the mean size is within the margin. Agreement between methods doesn't show that they're right.", "quantities": [{"quantity": "the energy to take up the last ligand from its acid, in eV", "methods_and_checks": ["A model of a step in thermal atomic layer etching. Materials and reagents are varied systematically, so this pair needn't be a known or workable etch. Each value is the energy of its equation's right side less the left, so a large positive one is a very unfavourable step. What isn't in square brackets is a gas. Each gas is the one written molecule, though some would condense or form dimers, as those of Al and Ga do strongly. Plane-wave PAW DFT, with no zero-point terms. Learned potentials proposed the structures, r²SCAN+rVV10 converged them, and any other method is a single point on those. RPBE has no dispersion term, so can put a state that dispersion binds, as it does a large adsorbed molecule, far too high. This sort missed our check against whether acetylacetone etches oxide powders continuously, a little or not at all, which tests only an order. Over 9 cases, the energy of an atom's whole removal from one flat face in r²SCAN+rVV10 put 7 of 20 like pairs (35%) in the measured order, where the mark was 75% and chance gives 50%. So these energies alone don't tell which oxides an acid etches. No other acid was tested. Split afterwards, 4 of 6 pairs of one valence were right, but only 3 of the other 14. The likely reason is that these energies lack the entropy of the gas that is used up, and so favour a metal that takes more ligands. With two or more ligands on the atom, one search alone can miss a far lower form. "], "members": [{"member": "CH₃COO", "note": "[La with 2 CH₃COO, 2 H] + CH₃COOH → [La with 3 CH₃COO, 3 H].", "r²SCAN+rVV10": -2.27, "HSE06-D3(BJ)": -2.31, "rev-vdW-DF2": -2.01, "RPBE": -1.2, "ωB97M-V": -2.37}, {"member": "HCOO", "note": "[La with 2 HCOO, 2 H] + HCOOH → [La with 3 HCOO, 3 H].", "r²SCAN+rVV10": -2.24, "HSE06-D3(BJ)": -2.18, "rev-vdW-DF2": -1.92, "RPBE": -1.14, "ωB97M-V": -2.31}, {"member": "OCH₃", "note": "[La with 2 OCH₃, 2 H] + CH₃OH → [La with 3 OCH₃, 3 H]. With 3 OCH₃, 1 of the surface's own O has changed site. That state's energy includes this, on which the methods can differ much.", "r²SCAN+rVV10": -1.53, "HSE06-D3(BJ)": -1.62, "rev-vdW-DF2": -1.38, "RPBE": -0.79, "ωB97M-V": -1.53}, {"member": "acac", "note": "[La with 2 acac, 2 H] + Hacac → [La with 3 acac, 3 H]. With 3 acac, 1 of the surface's own O has changed site. That state's energy includes this, on which the methods can differ much. acac is acetylacetonate. By a learned potential, the surface with 3 acac on its La atom and 3 H on its O atoms is metastable by about 0.3 eV. Its own record lists a doubt.", "r²SCAN+rVV10": -2.21, "HSE06-D3(BJ)": -2.32, "rev-vdW-DF2": -1.82, "RPBE": -0.16, "ωB97M-V": -2.44}, {"member": "acnac", "note": "[La with 2 acnac, 2 H] + Hacnac → [La with 3 acnac, 3 H]. With 3 acnac, 1 of the surface's own O has changed site. That state's energy includes this, on which the methods can differ much. With 3 acnac, a ligand is mainly bonded to a neighbouring La atom. acnac is 4-iminopent-2-en-2-olate. Its own record lists a doubt.", "r²SCAN+rVV10": -1.6, "HSE06-D3(BJ)": -1.72, "rev-vdW-DF2": -1.28, "RPBE": 0.12, "ωB97M-V": -1.86}, {"member": "hfac", "note": "[La with 2 hfac, 2 H] + Hhfac → [La with 3 hfac, 3 H]. hfac is hexafluoroacetylacetonate. By a learned potential, the surface with 3 hfac on its La atom and 3 H on its O atoms is metastable by about 0.3 eV. Its own record lists a doubt.", "r²SCAN+rVV10": -2.4, "HSE06-D3(BJ)": -2.11, "rev-vdW-DF2": -1.87, "RPBE": 0.13, "ωB97M-V": -2.38}, {"member": "tfac", "note": "[La with 2 tfac, 2 H] + Htfac → [La with 3 tfac, 3 H]. With 3 tfac, 1 of the surface's own O has changed site. That state's energy includes this, on which the methods can differ much. tfac is trifluoroacetylacetonate. Its own record lists a doubt.", "r²SCAN+rVV10": -2.58, "HSE06-D3(BJ)": -2.52, "rev-vdW-DF2": -2.09, "RPBE": -0.14, "ωB97M-V": -2.79}], "agreement": {"margin": 0.03, "all methods but RPBE": {"on_each_member's_sign": {"agree": 7, "disagree": 0}, "on_each_pair's_order": {"agree": 14, "disagree": 6, "too_close_to_tell": 1}}, "all methods": {"on_each_member's_sign": {"agree": 5, "disagree": 2}, "on_each_pair's_order": {"agree": 7, "disagree": 11, "too_close_to_tell": 3}}, "HSE06-D3(BJ) against r²SCAN+rVV10": {"on_each_member's_sign": {"agree": 7, "disagree": 0}, "on_each_pair's_order": {"agree": 15, "disagree": 3, "too_close_to_tell": 3}, "mean_difference": 0.00714, "mean_absolute_difference_as_percent_of_the_mean_size": 5.2, "mean_absolute_difference_in_changes_between_members_as_percent_of_their_mean_size": 35.8}, "rev-vdW-DF2 against r²SCAN+rVV10": {"on_each_member's_sign": {"agree": 7, "disagree": 0}, "on_each_pair's_order": {"agree": 16, "disagree": 3, "too_close_to_tell": 2}, "mean_difference": 0.351, "mean_absolute_difference_as_percent_of_the_mean_size": 16.6, "mean_absolute_difference_in_changes_between_members_as_percent_of_their_mean_size": 34.7}, "ωB97M-V against r²SCAN+rVV10": {"on_each_member's_sign": {"agree": 7, "disagree": 0}, "on_each_pair's_order": {"agree": 16, "disagree": 2, "too_close_to_tell": 3}, "mean_difference": -0.121, "mean_absolute_difference_as_percent_of_the_mean_size": 6.0, "mean_absolute_difference_in_changes_between_members_as_percent_of_their_mean_size": 29.9}, "RPBE against r²SCAN+rVV10": {"on_each_member's_sign": {"agree": 5, "disagree": 2}, "on_each_pair's_order": {"agree": 8, "disagree": 9, "too_close_to_tell": 4}, "mean_difference": 1.66, "mean_absolute_difference_as_percent_of_the_mean_size": 78.6, "mean_absolute_difference_in_changes_between_members_as_percent_of_their_mean_size": 188.4}}}, {"quantity": "the energy for the atom to leave with its ligands, in eV", "methods_and_checks": ["A model of a step in thermal atomic layer etching. Materials and reagents are varied systematically, so this pair needn't be a known or workable etch. Each value is the energy of its equation's right side less the left, so a large positive one is a very unfavourable step. What isn't in square brackets is a gas. Each gas is the one written molecule, though some would condense or form dimers, as those of Al and Ga do strongly. Plane-wave PAW DFT, with no zero-point terms. Learned potentials proposed the structures, r²SCAN+rVV10 converged them, and any other method is a single point on those. RPBE has no dispersion term, so can put a state that dispersion binds, as it does a large adsorbed molecule, far too high. This sort missed our check against whether acetylacetone etches oxide powders continuously, a little or not at all, which tests only an order. Over 9 cases, the energy of an atom's whole removal from one flat face in r²SCAN+rVV10 put 7 of 20 like pairs (35%) in the measured order, where the mark was 75% and chance gives 50%. So these energies alone don't tell which oxides an acid etches. No other acid was tested. Split afterwards, 4 of 6 pairs of one valence were right, but only 3 of the other 14. The likely reason is that these energies lack the entropy of the gas that is used up, and so favour a metal that takes more ligands. With two or more ligands on the atom, one search alone can miss a far lower form. "], "members": [{"member": "CH₃COO", "note": "[La with 3 CH₃COO, 3 H] → [vacancy, 3 H] + La(CH₃COO)₃.", "r²SCAN+rVV10": 4.96, "HSE06-D3(BJ)": 5.17, "rev-vdW-DF2": 4.2, "RPBE": 1.13, "ωB97M-V": 5.2}, {"member": "HCOO", "note": "[La with 3 HCOO, 3 H] → [vacancy, 3 H] + La(HCOO)₃.", "r²SCAN+rVV10": 5.06, "HSE06-D3(BJ)": 5.2, "rev-vdW-DF2": 4.29, "RPBE": 1.57, "ωB97M-V": 5.23}, {"member": "OCH₃", "note": "[La with 3 OCH₃, 3 H] → [vacancy, 3 H] + La(OCH₃)₃. With 3 OCH₃, 1 of the surface's own O has changed site. That state's energy includes this, on which the methods can differ much.", "r²SCAN+rVV10": 4.81, "HSE06-D3(BJ)": 5.03, "rev-vdW-DF2": 4.14, "RPBE": 1.54, "ωB97M-V": 4.9}, {"member": "acac", "note": "[La with 3 acac, 3 H] → [vacancy, 3 H] + La(acac)₃. With 3 acac, 1 of the surface's own O has changed site. That state's energy includes this, on which the methods can differ much. By a learned potential, the surface with 3 acac on its La atom and 3 H on its O atoms is metastable by about 0.3 eV. Its own record lists a doubt.", "r²SCAN+rVV10": 4.62, "HSE06-D3(BJ)": 5.01, "rev-vdW-DF2": 3.69, "RPBE": -0.91, "ωB97M-V": 4.9}, {"member": "acnac", "note": "[La with 3 acnac, 3 H] → [vacancy, 3 H] + La(acnac)₃. With 3 acnac, 1 of the surface's own O has changed site. That state's energy includes this, on which the methods can differ much. With 3 acnac, a ligand is mainly bonded to a neighbouring La atom. Its own record lists a doubt.", "r²SCAN+rVV10": 4.25, "HSE06-D3(BJ)": 4.77, "rev-vdW-DF2": 3.37, "RPBE": -1.16, "ωB97M-V": 4.54}, {"member": "hfac", "note": "[La with 3 hfac, 3 H] → [vacancy, 3 H] + La(hfac)₃. By a learned potential, the surface with 3 hfac on its La atom and 3 H on its O atoms is metastable by about 0.3 eV. Its own record lists a doubt.", "r²SCAN+rVV10": 5.38, "HSE06-D3(BJ)": 5.09, "rev-vdW-DF2": 4.1, "RPBE": -1.2, "ωB97M-V": 5.38}, {"member": "tfac", "note": "[La with 3 tfac, 3 H] → [vacancy, 3 H] + La(tfac)₃. With 3 tfac, 1 of the surface's own O has changed site. That state's energy includes this, on which the methods can differ much. Its own record lists a doubt.", "r²SCAN+rVV10": 5.29, "HSE06-D3(BJ)": 5.4, "rev-vdW-DF2": 4.16, "RPBE": -0.85, "ωB97M-V": 5.5}], "agreement": {"margin": 0.03, "all methods but RPBE": {"on_each_member's_sign": {"agree": 7, "disagree": 0}, "on_each_pair's_order": {"agree": 12, "disagree": 6, "too_close_to_tell": 3}}, "all methods": {"on_each_member's_sign": {"agree": 3, "disagree": 4}, "on_each_pair's_order": {"agree": 8, "disagree": 10, "too_close_to_tell": 3}}, "HSE06-D3(BJ) against r²SCAN+rVV10": {"on_each_member's_sign": {"agree": 7, "disagree": 0}, "on_each_pair's_order": {"agree": 16, "disagree": 3, "too_close_to_tell": 2}, "mean_difference": 0.186, "mean_absolute_difference_as_percent_of_the_mean_size": 5.5, "mean_absolute_difference_in_changes_between_members_as_percent_of_their_mean_size": 61.6}, "rev-vdW-DF2 against r²SCAN+rVV10": {"on_each_member's_sign": {"agree": 7, "disagree": 0}, "on_each_pair's_order": {"agree": 14, "disagree": 6, "too_close_to_tell": 1}, "mean_difference": -0.917, "mean_absolute_difference_as_percent_of_the_mean_size": 18.7, "mean_absolute_difference_in_changes_between_members_as_percent_of_their_mean_size": 54.8}, "ωB97M-V against r²SCAN+rVV10": {"on_each_member's_sign": {"agree": 7, "disagree": 0}, "on_each_pair's_order": {"agree": 18, "disagree": 1, "too_close_to_tell": 2}, "mean_difference": 0.183, "mean_absolute_difference_as_percent_of_the_mean_size": 3.7, "mean_absolute_difference_in_changes_between_members_as_percent_of_their_mean_size": 26.5}, "RPBE against r²SCAN+rVV10": {"on_each_member's_sign": {"agree": 3, "disagree": 4}, "on_each_pair's_order": {"agree": 10, "disagree": 10, "too_close_to_tell": 1}, "mean_difference": -4.89, "mean_absolute_difference_as_percent_of_the_mean_size": 99.7, "mean_absolute_difference_in_changes_between_members_as_percent_of_their_mean_size": 340.0}}}, {"quantity": "the energy of the whole removal from this site, in eV", "methods_and_checks": ["A model of a step in thermal atomic layer etching. Materials and reagents are varied systematically, so this pair needn't be a known or workable etch. Each value is the energy of its equation's right side less the left, so a large positive one is a very unfavourable step. What isn't in square brackets is a gas. Each gas is the one written molecule, though some would condense or form dimers, as those of Al and Ga do strongly. Plane-wave PAW DFT, with no zero-point terms. Learned potentials proposed the structures, r²SCAN+rVV10 converged them, and any other method is a single point on those. RPBE has no dispersion term, so can put a state that dispersion binds, as it does a large adsorbed molecule, far too high. This sort missed our check against whether acetylacetone etches oxide powders continuously, a little or not at all, which tests only an order. Over 9 cases, the energy of an atom's whole removal from one flat face in r²SCAN+rVV10 put 7 of 20 like pairs (35%) in the measured order, where the mark was 75% and chance gives 50%. So these energies alone don't tell which oxides an acid etches. No other acid was tested. Split afterwards, 4 of 6 pairs of one valence were right, but only 3 of the other 14. The likely reason is that these energies lack the entropy of the gas that is used up, and so favour a metal that takes more ligands. With two or more ligands on the atom, one search alone can miss a far lower form. "], "members": [{"member": "CH₃COO", "note": "[surface] + 3 CH₃COOH → [vacancy, 3 H] + La(CH₃COO)₃.", "r²SCAN+rVV10": -1.44, "HSE06-D3(BJ)": -1.28, "rev-vdW-DF2": -1.34, "RPBE": -1.79, "ωB97M-V": -1.44}, {"member": "HCOO", "note": "[surface] + 3 HCOOH → [vacancy, 3 H] + La(HCOO)₃.", "r²SCAN+rVV10": -1.37, "HSE06-D3(BJ)": -1.19, "rev-vdW-DF2": -1.25, "RPBE": -1.73, "ωB97M-V": -1.36}, {"member": "OCH₃", "note": "[surface] + 3 CH₃OH → [vacancy, 3 H] + La(OCH₃)₃.", "r²SCAN+rVV10": 0.82, "HSE06-D3(BJ)": 0.94, "rev-vdW-DF2": 0.68, "RPBE": 0.03, "ωB97M-V": 0.92}, {"member": "acac", "note": "[surface] + 3 Hacac → [vacancy, 3 H] + La(acac)₃. Its own record lists a doubt.", "r²SCAN+rVV10": -1.8, "HSE06-D3(BJ)": -1.73, "rev-vdW-DF2": -1.65, "RPBE": -2.04, "ωB97M-V": -2.03}, {"member": "acnac", "note": "[surface] + 3 Hacnac → [vacancy, 3 H] + La(acnac)₃. Its own record lists a doubt.", "r²SCAN+rVV10": -0.65, "HSE06-D3(BJ)": -0.6, "rev-vdW-DF2": -0.54, "RPBE": -0.82, "ωB97M-V": -0.81}, {"member": "hfac", "note": "[surface] + 3 Hhfac → [vacancy, 3 H] + La(hfac)₃. Its own record lists a doubt.", "r²SCAN+rVV10": -2.34, "HSE06-D3(BJ)": -2.24, "rev-vdW-DF2": -2.16, "RPBE": -2.53, "ωB97M-V": -2.49}, {"member": "tfac", "note": "[surface] + 3 Htfac → [vacancy, 3 H] + La(tfac)₃. Its own record lists a doubt.", "r²SCAN+rVV10": -2.02, "HSE06-D3(BJ)": -1.96, "rev-vdW-DF2": -1.85, "RPBE": -2.22, "ωB97M-V": -2.27}], "agreement": {"margin": 0.03, "all methods but RPBE": {"on_each_member's_sign": {"agree": 7, "disagree": 0}, "on_each_pair's_order": {"agree": 21, "disagree": 0}}, "all methods": {"on_each_member's_sign": {"agree": 6, "disagree": 0, "too_close_to_tell": 1}, "on_each_pair's_order": {"agree": 21, "disagree": 0}}, "HSE06-D3(BJ) against r²SCAN+rVV10": {"on_each_member's_sign": {"agree": 7, "disagree": 0}, "on_each_pair's_order": {"agree": 21, "disagree": 0}, "mean_difference": 0.106, "mean_absolute_difference_as_percent_of_the_mean_size": 7.1, "mean_absolute_difference_in_changes_between_members_as_percent_of_their_mean_size": 5.1}, "rev-vdW-DF2 against r²SCAN+rVV10": {"on_each_member's_sign": {"agree": 7, "disagree": 0}, "on_each_pair's_order": {"agree": 21, "disagree": 0}, "mean_difference": 0.0986, "mean_absolute_difference_as_percent_of_the_mean_size": 9.3, "mean_absolute_difference_in_changes_between_members_as_percent_of_their_mean_size": 9.0}, "ωB97M-V against r²SCAN+rVV10": {"on_each_member's_sign": {"agree": 7, "disagree": 0}, "on_each_pair's_order": {"agree": 21, "disagree": 0}, "mean_difference": -0.0971, "mean_absolute_difference_as_percent_of_the_mean_size": 8.6, "mean_absolute_difference_in_changes_between_members_as_percent_of_their_mean_size": 13.4}, "RPBE against r²SCAN+rVV10": {"on_each_member's_sign": {"agree": 6, "disagree": 0, "too_close_to_tell": 1}, "on_each_pair's_order": {"agree": 21, "disagree": 0}, "mean_difference": -0.329, "mean_absolute_difference_as_percent_of_the_mean_size": 22.0, "mean_absolute_difference_in_changes_between_members_as_percent_of_their_mean_size": 18.6}}}, {"quantity": "the energy of the whole removal from the bulk crystal, in eV", "methods_and_checks": ["A model of a step in thermal atomic layer etching. Materials and reagents are varied systematically, so this pair needn't be a known or workable etch. Each value is the energy of its equation's right side less the left, so a large positive one is a very unfavourable step. What isn't in square brackets is a gas. Each gas is the one written molecule, though some would condense or form dimers, as those of Al and Ga do strongly. Plane-wave PAW DFT, with no zero-point terms. Learned potentials proposed the structures, r²SCAN+rVV10 converged them, and any other method is a single point on those. RPBE has no dispersion term, so can put a state that dispersion binds, as it does a large adsorbed molecule, far too high. This sort missed our check against whether acetylacetone etches oxide powders continuously, a little or not at all, which tests only an order. Over 9 cases, the energy of an atom's whole removal from one flat face in r²SCAN+rVV10 put 7 of 20 like pairs (35%) in the measured order, where the mark was 75% and chance gives 50%. So these energies alone don't tell which oxides an acid etches. No other acid was tested. Split afterwards, 4 of 6 pairs of one valence were right, but only 3 of the other 14. The likely reason is that these energies lack the entropy of the gas that is used up, and so favour a metal that takes more ligands. With two or more ligands on the atom, one search alone can miss a far lower form. "], "members": [{"member": "CH₃COO", "note": "[La's share of the crystal] + 3 CH₃COOH → La(CH₃COO)₃ + 1.5 H₂O.", "r²SCAN+rVV10": 0.09, "HSE06-D3(BJ)": 0.29, "rev-vdW-DF2": 0.05, "RPBE": -0.69, "ωB97M-V": 0.13}, {"member": "HCOO", "note": "[La's share of the crystal] + 3 HCOOH → La(HCOO)₃ + 1.5 H₂O.", "r²SCAN+rVV10": 0.16, "HSE06-D3(BJ)": 0.39, "rev-vdW-DF2": 0.14, "RPBE": -0.63, "ωB97M-V": 0.2}, {"member": "OCH₃", "note": "[La's share of the crystal] + 3 CH₃OH → La(OCH₃)₃ + 1.5 H₂O.", "r²SCAN+rVV10": 2.35, "HSE06-D3(BJ)": 2.51, "rev-vdW-DF2": 2.06, "RPBE": 1.13, "ωB97M-V": 2.49}, {"member": "acac", "note": "[La's share of the crystal] + 3 Hacac → La(acac)₃ + 1.5 H₂O. Its own record lists a doubt.", "r²SCAN+rVV10": -0.27, "HSE06-D3(BJ)": -0.16, "rev-vdW-DF2": -0.26, "RPBE": -0.94, "ωB97M-V": -0.46}, {"member": "acnac", "note": "[La's share of the crystal] + 3 Hacnac → La(acnac)₃ + 1.5 H₂O. Its own record lists a doubt.", "r²SCAN+rVV10": 0.88, "HSE06-D3(BJ)": 0.97, "rev-vdW-DF2": 0.85, "RPBE": 0.28, "ωB97M-V": 0.75}, {"member": "hfac", "note": "[La's share of the crystal] + 3 Hhfac → La(hfac)₃ + 1.5 H₂O. Its own record lists a doubt.", "r²SCAN+rVV10": -0.81, "HSE06-D3(BJ)": -0.67, "rev-vdW-DF2": -0.78, "RPBE": -1.42, "ωB97M-V": -0.93}, {"member": "tfac", "note": "[La's share of the crystal] + 3 Htfac → La(tfac)₃ + 1.5 H₂O. Its own record lists a doubt.", "r²SCAN+rVV10": -0.49, "HSE06-D3(BJ)": -0.38, "rev-vdW-DF2": -0.47, "RPBE": -1.12, "ωB97M-V": -0.7}], "agreement": {"margin": 0.03, "all methods but RPBE": {"on_each_member's_sign": {"agree": 7, "disagree": 0}, "on_each_pair's_order": {"agree": 21, "disagree": 0}}, "all methods": {"on_each_member's_sign": {"agree": 5, "disagree": 2}, "on_each_pair's_order": {"agree": 21, "disagree": 0}}, "HSE06-D3(BJ) against r²SCAN+rVV10": {"on_each_member's_sign": {"agree": 7, "disagree": 0}, "on_each_pair's_order": {"agree": 21, "disagree": 0}, "mean_difference": 0.149, "mean_absolute_difference_as_percent_of_the_mean_size": 20.6, "mean_absolute_difference_in_changes_between_members_as_percent_of_their_mean_size": 5.1}, "rev-vdW-DF2 against r²SCAN+rVV10": {"on_each_member's_sign": {"agree": 7, "disagree": 0}, "on_each_pair's_order": {"agree": 21, "disagree": 0}, "mean_difference": -0.0457, "mean_absolute_difference_as_percent_of_the_mean_size": 8.7, "mean_absolute_difference_in_changes_between_members_as_percent_of_their_mean_size": 8.9}, "ωB97M-V against r²SCAN+rVV10": {"on_each_member's_sign": {"agree": 7, "disagree": 0}, "on_each_pair's_order": {"agree": 21, "disagree": 0}, "mean_difference": -0.0614, "mean_absolute_difference_as_percent_of_the_mean_size": 17.2, "mean_absolute_difference_in_changes_between_members_as_percent_of_their_mean_size": 13.3}, "RPBE against r²SCAN+rVV10": {"on_each_member's_sign": {"agree": 5, "disagree": 2}, "on_each_pair's_order": {"agree": 21, "disagree": 0}, "mean_difference": -0.757, "mean_absolute_difference_as_percent_of_the_mean_size": 105.0, "mean_absolute_difference_in_changes_between_members_as_percent_of_their_mean_size": 18.7}}}]}